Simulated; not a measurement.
{"formula": "BaSr3Au4", "space_group": "Im-3m", "property": "relaxed structure and formation energy", "method": {"name": "r²SCAN", "program": "our DFT code", "known_error": "On alloys and other crystals with few anions or none in our tests, it missed measured formation enthalpies by 0.05 eV per atom and volumes by 1.5% on average. Its competing phases and elements may have used any of our builds. Put on one zero, their energies agreed within 0.13 meV per atom in nine of ten, but about one magnetic run in fifty ended in another state."}, "notes": ["A learned potential took the relaxation's first steps, and DFT finished it. No distortion of lower symmetry was looked for, except any that an order of spins or orbitals brings, so the crystal may be unstable against one.", "The values with spin–orbit coupling rest on a further run, with no atom moved. All the others leave it out. In our tests on six compounds, our DFT code and VASP differed by 0.01 eV per atom on average in the coupling's effect on the formation energy.", "The hull is built from a list of measured and predicted phases of these elements, in the same method. Most of those were relaxed by a learned potential and then loosely by DFT, which in a few left the potential's cell as it was.", "In our tests the cohesive energies of 22 transition metals missed by 0.4 eV per atom on average, and a compound carries its elements' errors in proportion.", "The states at the Fermi level are averaged over about 0.1 eV.", "The formation energy is relative to bcc Ba, fcc Sr (ferromagnetic in r²SCAN, unlike the real metal; the moments lower that metal by about 8 meV per Sr atom) and fcc Au.", "Our list of phases has no other structure of this formula, so none was compared."], "values": {"formation_energy_eV_per_atom": -0.755, "energy_above_hull_meV_per_atom": 58, "cohesive_energy_eV_per_atom": 3.39, "band_gap_eV": 0.0, "states_at_fermi_level_per_eV_per_atom": 0.69, "unenhanced_sommerfeld_coefficient_mJ_per_K2_per_mol_of_atoms": 1.62, "density_g_per_cm3": 8.62, "volume_Å3_per_atom": 28.61, "magnetic_order": "none", "formation_energy_with_spin_orbit_eV_per_atom": -0.744, "band_gap_with_spin_orbit_eV": 0.0, "states_at_fermi_level_with_spin_orbit_per_eV_per_atom": 0.68, "dimensions_of_bonding": 3, "is_polar": false, "nearest_neighbours_Å": {"Ba–Au": 3.34, "Sr–Au": 3.34}, "neighbours": {"Ba": "8 Au at 3.34 Å and 6 Sr at 3.85 Å", "Sr": "8 Au at 3.34 Å, 2 Ba at 3.85 Å and 4 Sr at 3.85 Å", "Au": "2 Ba at 3.34 Å and 6 Sr at 3.34 Å"}, "shortest_distances_of_other_pairs_Å": {"Au–Au": 3.85}, "lowest_mixture_of_other_formulas": [{"formula": "SrAu", "space_group": "P2_1/m", "share_of_atoms": 0.75, "formation_energy_eV_per_atom": -0.822, "structure_is_from": "the Materials Project"}, {"formula": "BaAu", "space_group": "Pnma", "share_of_atoms": 0.25, "formation_energy_eV_per_atom": -0.789, "structure_is_from": "the Materials Project"}], "energy_above_that_mixture_meV_per_atom": 58}, "structure": {"cell": {"a": 7.707}, "sites": [["Ba", "2a", 0, 0, 0], ["Sr", "6b", 0, 0.5, 0.5], ["Au", "8c", 0.25, 0.25, 0.25]], "relaxed_in": "r²SCAN", "before_relaxation": {"source": "a calculated one from the Alexandria database", "space_group": "Im-3m", "cell": {"a": 7.778}, "sites": [["Ba", "2a", 0, 0, 0], ["Sr", "6b", 0, 0.5, 0.5], ["Au", "8c", 0.25, 0.25, 0.25]]}}, "notes_on_the_results": {"notes": ["No lower state came from starting with parallel or opposed spins."]}, "run_times": {"relaxation_and_ground_state": ["The learned potential PET-MAD, first guess at the structure, which DFT may not use (8 atoms): 13 s on 4 vCPUs (AMD EPYC).", "Our DFT code, r²SCAN single point, 8 runs: from 4 s (8 atoms, 6×6×6 k-mesh, light settings) to 18 s (16 atoms, 108 k-points, spin-polarised, light settings) on 4 vCPUs (AMD EPYC), summing to 73 s.", "Our DFT code, r²SCAN single point (16 atoms, 108 k-points, spin-polarised, light settings): 13 s on 16 vCPUs (AMD EPYC).", "Our DFT code, r²SCAN relaxation (8 atoms, 6×6×6 k-mesh, 4 steps): 12 s on 4 vCPUs (AMD EPYC).", "Our DFT code, r²SCAN single point with band energies (8 atoms, 6×6×6 k-mesh, bands at 50 k-points): 15 s on 4 vCPUs (AMD EPYC).", "Our DFT code, r²SCAN single point with density of states (8 atoms, 5×5×5 k-mesh, 10×10×10 k-mesh for the density of states): 13 s on 4 vCPUs (AMD EPYC).", "Our DFT code, r²SCAN+SOC single point with density of states (8 atoms, 5×5×5 k-mesh, 10×10×10 k-mesh for the density of states): 13 s on 16 vCPUs (AMD EPYC).", "Together these used 15 vCPU-minutes."]}}